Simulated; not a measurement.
{"formula": "C3H9B3Cl9N3Si3", "space_group": "R3c", "property": "band gap", "method": {"name": "HSE06, without phonons or spin–orbit coupling, but for the values that name the coupling", "program": "dft", "known_error": "In our tests on crystals of molecules or rare-gas atoms, HSE06's gap was 2 to 4.6 eV narrower than our G₀W₀'s and 3.8 narrower than one measured band gap, though 0.3 above one edge of absorption."}, "notes": ["Coordinates of k are in the reciprocal axes of the conventional cell."], "values": {"band_gap_eV": 6.32, "gap_type": "indirect, but nearly direct", "valence_top_at": "zone-boundary point k = (0.5, 0.5, 0)", "conduction_bottom_at": "Γ", "least_direct_gap_eV": 6.33, "least_direct_gap_at": "Γ", "band_gap_with_spin_orbit_eV": 6.32}, "structure": {"cell": {"a": 16.806, "c": 11.931}, "sites": [["Si", "18b", 0.0162, 0.2253, 0], ["B", "18b", 0.002, 0.0873, 0.8501], ["C", "18b", 0.0043, 0.1825, 0.8564], ["N", "18b", 0.0846, 0.002, 0.3493], ["H", "18b", 0.0627, 0.2362, 0.8098], ["H", "18b", 0.1455, 0.0038, 0.3509], ["H", "18b", 0.1553, 0.4303, 0.4891], ["Cl", "18b", 0.029, 0.3534, 0.007], ["Cl", "18b", 0.0967, 0.5355, 0.2403], ["Cl", "18b", 0.1947, 0.4338, 0.7629]], "relaxed_in": "r²SCAN+rVV10", "starting_structure": "a measured one from the Crystallography Open Database"}, "ground_state": {"method": "r²SCAN+rVV10", "program": "dft", "energy_above_hull_meV_per_atom": 59, "band_gap_eV": 5.45, "magnetic_order": "none"}, "notes_on_the_results": {"notes": ["Spin–orbit coupling doesn't change the gap in r²SCAN on this structure, and so is taken not to change HSE06's.", "The remaining notes are on the crystal's structure and ground state.", "Its volume ends 7% smaller than in the measured structure from which it began. The calculation leaves out thermal and zero-point expansion."]}, "run_times": {"this_property": ["HSE06 single point (60 atoms, 2×2×2 k-mesh): 61 s on 32 vCPUs (Intel Xeon).", "r²SCAN single point, 2 runs (60 atoms): 10 s (3×3×3 k-mesh) and 32 s (54 k-points) on 16 vCPUs.", "r²SCAN single point with band energies, 2 runs (60 atoms, 3×3×3 k-mesh): 34 s (bands at 14 k-points) and 45 s (bands at 9 k-points) on 16 vCPUs (Intel Xeon).", "r²SCAN+SOC single point with band energies (60 atoms, 3×3×3 k-mesh, with a search for the band edges over many further k-points): 5.5 min on 16 vCPUs (Intel Xeon).", "Together these used 2.6 vCPU-hours.", "Of these, the runs added for a study of the band edges with spin–orbit coupling (methods run: r²SCAN, r²SCAN+SOC) used 2.0 vCPU-hours.", "A calculation may also rest on runs that weren't added for it."]}}